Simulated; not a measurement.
{"formula": "La3MoN5", "space_group": "I4/mcm", "property": "infrared spectrum", "method": {"name": "r²SCAN, from the harmonic vibrations at Γ and the Born charges", "program": "dft", "known_error": "In our tests of r²SCAN on 200 measured infrared and Raman lines of 41 crystals, half of the frequencies were within 1.6% and nine in ten within 7%, soft ones worst, but no intensity was compared with a measurement."}, "notes": ["By symmetry, the optical modes are 3A1g + 2B1g + 4B2g + 6Eg, seen in Raman spectra alone; 5A2u + 8Eu, seen in infrared spectra alone; and 2A1u + 3A2g + 3B1u + B2u, seen in neither.", "Only a few kinds of bond are examined in naming a mode's motion, so it may also stretch others.", "The lines are at their harmonic, transverse frequencies, and a negative one is imaginary. Stability away from Γ wasn't calculated. Intensities are areas, averaged over directions and for a mole of the formula as it's written. A relative one has the largest as 100, and is null where symmetry forbids the line. Brackets give the direction of the field that is absorbed. Only the main shares of the kinetic energy are given."], "caution": "Some of these results are doubtful; see the notes after them.", "structure": {"cell": {"a": 6.937, "c": 11.738}, "sites": [["La", "4a", 0, 0, 0.25], ["La", "8h", 0.1783, 0.6783, 0], ["Mo", "4b", 0, 0.5, 0.25], ["N", "4c", 0, 0, 0], ["N", "16l", 0.149, 0.649, 0.3462]], "relaxed_in": "r²SCAN", "starting_structure": "a calculated one from the Open Quantum Materials Database"}, "values": {"infrared_active_lines": 13, "strongest_line_cm-1": null, "as_calculated_for_the_unstable_structure": {"strongest_line_cm-1": 771, "its_intensity_km_per_mol": 3865, "total_intensity_km_per_mol": 16130, "highest_polar_longitudinal_frequency_cm-1": 842, "lines": [{"frequency_cm-1": -115, "symmetry": "A2u (∥ c)", "relative_intensity": 28, "raman_active": false, "kinetic_energy": "La 53%, N 44%", "motion": "stretches La–N"}, {"frequency_cm-1": 4, "symmetry": "A2g", "relative_intensity": null, "raman_active": false, "kinetic_energy": "La 90%"}, {"frequency_cm-1": 62, "symmetry": "B1g", "relative_intensity": null, "raman_active": true, "kinetic_energy": "La 100%"}, {"frequency_cm-1": 84, "symmetry": "Eg", "relative_intensity": null, "raman_active": true, "kinetic_energy": "La 96%"}, {"frequency_cm-1": 87, "symmetry": "Eu (⊥ c)", "relative_intensity": 3, "raman_active": false, "kinetic_energy": "La 78%, N 22%"}, {"frequency_cm-1": 109, "symmetry": "Eu (⊥ c)", "relative_intensity": 57, "raman_active": false, "kinetic_energy": "La 47%, N 31%, Mo 22%"}, {"frequency_cm-1": 111, "symmetry": "Eg", "relative_intensity": null, "raman_active": true, "kinetic_energy": "La 68%, Mo 25%"}, {"frequency_cm-1": 122, "symmetry": "A2g", "relative_intensity": null, "raman_active": false, "kinetic_energy": "La 55%, N 45%", "motion": "stretches La–N"}, {"frequency_cm-1": 123, "symmetry": "B1u", "relative_intensity": null, "raman_active": false, "kinetic_energy": "La 100%"}, {"frequency_cm-1": 133, "symmetry": "A1g", "relative_intensity": null, "raman_active": true, "kinetic_energy": "La 100%"}, {"frequency_cm-1": 140, "symmetry": "Eu (⊥ c)", "relative_intensity": 7, "raman_active": false, "kinetic_energy": "N 61%, La 39%", "motion": "turns MoN₄ groups"}, {"frequency_cm-1": 146, "symmetry": "B2u", "relative_intensity": null, "raman_active": false, "kinetic_energy": "N 100%", "motion": "turns MoN₄ groups"}, {"frequency_cm-1": 155, "symmetry": "B2g", "relative_intensity": null, "raman_active": true, "kinetic_energy": "La 61%, Mo 31%"}, {"frequency_cm-1": 158, "symmetry": "Eu (⊥ c)", "relative_intensity": 6, "raman_active": false, "kinetic_energy": "La 57%, N 37%"}, {"frequency_cm-1": 160, "symmetry": "Eg", "relative_intensity": null, "raman_active": true, "kinetic_energy": "N 45%, La 29%, Mo 26%", "motion": "shifts MoN₄ groups"}, {"frequency_cm-1": 168, "symmetry": "A1u", "relative_intensity": null, "raman_active": false, "kinetic_energy": "N 100%", "motion": "stretches La–N"}, {"frequency_cm-1": 197, "symmetry": "A2u (∥ c)", "relative_intensity": 3, "raman_active": false, "kinetic_energy": "N 46%, Mo 37%, La 17%", "motion": "shifts MoN₄ groups"}, {"frequency_cm-1": 207, "symmetry": "A2u (∥ c)", "relative_intensity": 42, "raman_active": false, "kinetic_energy": "La 55%, N 45%"}, {"frequency_cm-1": 228, "symmetry": "Eg", "relative_intensity": null, "raman_active": true, "kinetic_energy": "N 84%", "motion": "turns MoN₄ groups"}, {"frequency_cm-1": 239, "symmetry": "A2g", "relative_intensity": null, "raman_active": false, "kinetic_energy": "La 55%, N 45%"}, {"frequency_cm-1": 244, "symmetry": "B2g", "relative_intensity": null, "raman_active": true, "kinetic_energy": "Mo 41%, La 38%, N 21%", "motion": "shifts MoN₄ groups"}, {"frequency_cm-1": 282, "symmetry": "Eu (⊥ c)", "relative_intensity": 71, "raman_active": false, "kinetic_energy": "N 93%", "motion": "stretches La–N"}, {"frequency_cm-1": 302, "symmetry": "B1g", "relative_intensity": null, "raman_active": true, "kinetic_energy": "N 100%", "motion": "bends MoN₄ groups"}, {"frequency_cm-1": 304, "symmetry": "Eu (⊥ c)", "relative_intensity": 4, "raman_active": false, "kinetic_energy": "N 67%, Mo 29%", "motion": "bends MoN₄ groups"}, {"frequency_cm-1": 337, "symmetry": "B1u", "relative_intensity": null, "raman_active": false, "kinetic_energy": "N 100%", "motion": "bends MoN₄ groups"}, {"frequency_cm-1": 360, "symmetry": "A2u (∥ c)", "relative_intensity": 2, "raman_active": false, "kinetic_energy": "N 70%, Mo 28%", "motion": "bends MoN₄ groups"}, {"frequency_cm-1": 365, "symmetry": "Eg", "relative_intensity": null, "raman_active": true, "kinetic_energy": "N 81%", "motion": "bends MoN₄ groups"}, {"frequency_cm-1": 421, "symmetry": "A1u", "relative_intensity": null, "raman_active": false, "kinetic_energy": "N 100%", "motion": "bends MoN₄ groups"}, {"frequency_cm-1": 442, "symmetry": "A1g", "relative_intensity": null, "raman_active": true, "kinetic_energy": "N 100%", "motion": "bends MoN₄ groups"}, {"frequency_cm-1": 442, "symmetry": "B2g", "relative_intensity": null, "raman_active": true, "kinetic_energy": "N 85%", "motion": "bends MoN₄ groups"}, {"frequency_cm-1": 453, "symmetry": "Eu (⊥ c)", "relative_intensity": 4, "raman_active": false, "kinetic_energy": "N 89%", "motion": "stretches La–N"}, {"frequency_cm-1": 740, "symmetry": "Eg", "relative_intensity": null, "raman_active": true, "kinetic_energy": "N 82%, Mo 18%", "motion": "stretches Mo–N antisymmetrically"}, {"frequency_cm-1": 740, "symmetry": "A2u (∥ c)", "relative_intensity": 91, "raman_active": false, "kinetic_energy": "N 83%, Mo 16%", "motion": "stretches Mo–N antisymmetrically"}, {"frequency_cm-1": 755, "symmetry": "B2g", "relative_intensity": null, "raman_active": true, "kinetic_energy": "N 85%", "motion": "stretches Mo–N antisymmetrically"}, {"frequency_cm-1": 771, "symmetry": "Eu (⊥ c)", "relative_intensity": 100, "raman_active": false, "kinetic_energy": "N 87%", "motion": "stretches Mo–N antisymmetrically"}, {"frequency_cm-1": 905, "symmetry": "B1u", "relative_intensity": null, "raman_active": false, "kinetic_energy": "N 100%", "motion": "stretches Mo–N symmetrically"}, {"frequency_cm-1": 908, "symmetry": "A1g", "relative_intensity": null, "raman_active": true, "kinetic_energy": "N 100%", "motion": "stretches Mo–N symmetrically"}]}}, "ground_state": {"method": "r²SCAN", "program": "dft", "energy_above_hull_meV_per_atom": 12, "magnetic_order": "none"}, "notes_on_the_results": {"notes": ["The second strongest line, at 740 cm⁻¹, is 91% as strong as the strongest, so a small error could make them change places. No line or strength counts as a value, since the structure is unstable.", "The Born charges, as means over directions and each element's atoms, are 4.36 for La, 3.94 for Mo and −3.40 for N. A line's dipole needn't follow from the mean Born charges, since their principal values run from 3.42 to 4.99 for Mo and from −5.29 to −1.94 for N.", "An imaginary frequency means that in r²SCAN the crystal would distort along that vibration. Moving the atoms along the vibration at 115i cm⁻¹ would lower the space group to I4cm.", "The remaining notes are on the crystal's structure and ground state.", "At its size, the gap in r²SCAN is typically 20 to 40% too narrow, by our tests, and can be under half the real one."]}, "run_times": {"this_property": ["r²SCAN DFPT Γ-point phonons, permittivity and Born charges with their ground state (18 atoms, 75 k-points, further k-points of its own for the field's response): 62 s on 16 vCPUs (AMD EPYC)."]}}